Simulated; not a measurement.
{"material": "amorphous Si₈₂Zr₁₈ oxide", "family": "silicate glasses and oxynitrides", "design": {"base": "Si", "second": "Zr", "second_percent": 18, "third": null, "third_percent": 0, "fourth": null, "fourth_percent": 0, "nitrogen": 0}, "nominal_atomic_percent": {"O": 66.67, "Si": 27.33, "Zr": 6.0}, "method": "One cell of this glass, which learned potentials quenched from the melt and DFT then relaxed. One cell's values scatter about the glass's. Springs kept the hot anions from pairing. So fast a quench leaves more disorder than a real glass has, and the composition may really crystallise or unmix. VASP then calculated the cells in r²SCAN+rVV10 at one k-point, without spin. A cell counts as relaxed if no force is over 0.15 eV/Å. A learned potential proposes how the ions follow a strain or a field, and directions in which it slides are pinned. That can leave one cell's modulus a fifth too high. The moduli are Voigt's averages, an upper bound. Neighbours are counted within 1.32 times the cation's usual distance to its three nearest anions, and their means are over the cations. The mean bond length averages each kind of bond's median. The formation energy is from the elements' crystals and molecules, whose runs had their own cutoff and k-meshes, with no correction. The electrons' responses are plain r²SCAN's. The spectrum is of independent electrons on a finer mesh, with the empty bands raised by HSE06's shift. Tauc's line is fitted where α is 30,000 to 200,000 per cm, and no gap is given where it ends well below the cells' lowest transitions. The index is at 633 nm, from ε∞ in a finite field, with that spectrum's dispersion.", "check_against_measurements": {"summary": "Against measurements on dense films and bulk glasses of oxides and oxynitrides, this method's mean error, and its root-mean-square error in a change, were: density 1% low and 5% (45 cases); Young's modulus 18% low and 21% (29 cases); index 1% high and 3% (34 cases); dielectric constant κ 3% low and 37% (76 cases); Tauc gap 13% low and 23% (31 cases, and 1 with no value). Over amorphous materials of all sorts, they were 1% high and 2% for 50 bond lengths, and 1% high and 13% for 53 coordination numbers. No formation energy or thermal conductivity was compared.", "properties": {"density": {"bar": "met", "least_change_taken_as_resolved": "12%"}, "Young's modulus": {"bar": "missed, with an error in a change of 21% (23% among films), against a bar of 11% and 64% for predicting no change", "least_change_taken_as_resolved": "26%"}, "refractive index": {"bar": "missed, with an error in a change of 4.1% among films, against a bar of 3.5% and 19% for predicting no change", "least_change_taken_as_resolved": "7%"}, "dielectric constant κ": {"bar": "missed, with an error in a change of 37% (45% among films), against a bar of 15% and 90% for predicting no change", "least_change_taken_as_resolved": "45%"}, "Tauc gap": {"bar": "missed, with an error in a change of 23%, against a bar of 9% and 39% for predicting no change", "least_change_taken_as_resolved": "26%"}, "mean bond length": {"bar": "missed, with an error in a change of 2.7% among films, against a bar of 2% and 22% for predicting no change", "least_change_taken_as_resolved": "4%"}, "mean coordination number": {"bar": "missed, with an error in a change of 13% (15% among films), against a bar of 10% and 69% for predicting no change", "least_change_taken_as_resolved": "17%"}}}, "atoms_in_the_cell": {"O": 66, "Si": 27, "Zr": 6}, "density_g_per_cm3": 2.902, "youngs_modulus_gpa": 75.842, "mean_coordination": 4.182, "mean_bond_length_angstrom": 1.712, "formation_energy_ev_per_atom": -3.059, "static_dielectric_constant": 5.864, "refractive_index": 1.612, "tauc_gap_ev": 5.698, "bulk_modulus_gpa": 48.906, "shear_modulus_gpa": 30.543, "electronic_dielectric_constant": 2.558, "hse06_gap_between_levels_at_gamma_ev": 5.642, "failures": [], "structure_from_the_learned_potential": {"cubic_cell_side_angstrom": 11.122, "positions_angstrom": {"O": [[1.0, 5.176, 3.536], [10.767, 4.585, 5.647], [8.163, 2.877, 9.234], [7.18, 0.759, 6.674], [7.394, 7.752, 11.047], [9.709, 1.14, 2.155], [10.009, 8.819, 6.899], [10.124, 3.141, 3.664], [3.041, 3.497, 0.387], [7.977, 0.787, 10.812], [2.909, 5.782, 6.113], [2.795, 9.971, 3.774], [7.417, 9.033, 7.537], [1.636, 8.065, 8.467], [0.356, 9.981, 4.898], [8.891, 9.381, 4.592], [2.916, 1.826, 8.76], [4.613, 3.843, 6.485], [9.728, 0.173, 6.306], [7.663, 2.958, 2.812], [0.937, 7.414, 2.128], [3.876, 7.514, 10.104], [9.215, 7.699, 9.134], [5.44, 6.812, 2.289], [0.594, 9.061, 10.685], [4.426, 1.39, 10.919], [5.39, 4.204, 2.221], [0.635, 10.372, 2.36], [9.097, 10.305, 8.978], [8.901, 7.864, 2.469], [9.649, 6.624, 0.503], [4.488, 8.084, 4.342], [4.999, 5.544, 4.566], [2.522, 5.321, 9.813], [6.992, 9.537, 2.611], [3.537, 1.759, 2.331], [0.25, 2.651, 7.513], [10.576, 0.85, 10.428], [5.461, 9.624, 10.69], [9.594, 4.654, 7.918], [0.979, 5.172, 0.836], [2.759, 8.767, 6.063], [8.378, 1.159, 4.382], [0.931, 10.7, 8.563], [4.628, 8.805, 8.119], [4.886, 5.467, 0.074], [8.021, 5.465, 9.838], [9.006, 2.71, 6.369], [1.252, 2.854, 2.375], [1.805, 1.183, 0.273], [9.696, 5.624, 3.251], [7.012, 7.445, 4.284], [4.832, 10.344, 5.576], [3.124, 5.766, 2.147], [0.717, 3.265, 10.278], [4.662, 5.654, 8.459], [2.961, 9.883, 9.921], [9.425, 3.068, 0.426], [6.833, 3.129, 0.359], [6.904, 4.551, 7.652], [3.08, 3.512, 4.388], [9.196, 9.844, 0.433], [5.178, 0.421, 8.606], [1.689, 1.116, 4.177], [7.68, 5.358, 1.676], [5.161, 3.077, 8.97]], "Si": [[4.313, 9.043, 9.72], [1.791, 4.303, 10.855], [8.534, 1.222, 5.983], [5.494, 6.944, 3.907], [10.06, 9.863, 5.652], [6.915, 3.903, 1.774], [1.344, 10.683, 3.804], [8.964, 2.087, 3.219], [2.424, 2.365, 3.387], [8.917, 8.931, 8.104], [9.31, 11.011, 10.389], [10.693, 4.604, 4.038], [4.646, 5.533, 1.673], [4.021, 5.932, 9.947], [3.198, 1.895, 0.732], [1.488, 9.428, 9.362], [1.51, 5.903, 2.183], [3.809, 4.669, 5.328], [4.427, 1.651, 9.304], [8.576, 6.871, 10.361], [8.139, 2.473, 10.797], [5.339, 4.223, 7.861], [3.736, 9.37, 4.925], [7.913, 8.608, 3.586], [8.181, 4.387, 8.636], [10.265, 3.613, 6.857], [8.969, 6.264, 1.983]], "Zr": [[7.101, 9.527, 0.639], [5.964, 10.417, 7.202], [11.113, 2.069, 1.02], [1.008, 1.545, 9.002], [10.998, 8.873, 1.328], [3.086, 7.402, 7.344]]}}, "structure_relaxed_by_dft": {"cubic_cell_side_angstrom": 11.056, "positions_angstrom": {"O": [[1.013, 5.107, 3.548], [10.69, 4.612, 5.648], [8.087, 2.88, 9.171], [7.251, 0.689, 6.701], [7.32, 7.759, 11.021], [9.62, 1.119, 2.135], [9.984, 8.763, 6.85], [10.068, 3.107, 3.683], [3.01, 3.459, 0.391], [7.898, 0.787, 10.733], [2.878, 5.722, 5.987], [2.843, 9.728, 3.613], [7.363, 8.895, 7.42], [1.717, 7.963, 8.355], [0.375, 9.797, 4.758], [8.812, 9.374, 4.599], [2.922, 1.821, 8.654], [4.544, 3.769, 6.505], [9.815, 0.214, 6.206], [7.612, 2.981, 2.818], [0.874, 7.358, 2.129], [3.87, 7.544, 10.136], [9.146, 7.649, 9.081], [5.314, 6.867, 2.401], [0.597, 8.951, 10.543], [4.423, 1.36, 10.82], [5.33, 4.23, 2.233], [0.664, 10.308, 2.242], [8.98, 10.245, 8.875], [8.833, 7.845, 2.492], [9.587, 6.642, 0.516], [4.434, 7.86, 4.761], [5.046, 5.395, 4.583], [2.472, 5.344, 9.821], [6.894, 9.5, 2.65], [3.554, 1.671, 2.278], [0.274, 2.675, 7.482], [10.501, 0.822, 10.338], [5.445, 9.645, 10.563], [9.535, 4.677, 7.92], [0.907, 5.072, 0.879], [2.67, 8.996, 6.076], [8.296, 1.163, 4.375], [0.871, 10.6, 8.427], [4.628, 8.728, 8.026], [4.857, 5.491, 0.095], [7.924, 5.449, 9.833], [8.961, 2.716, 6.368], [1.244, 2.726, 2.399], [1.796, 1.144, 0.207], [9.645, 5.592, 3.235], [6.972, 7.406, 4.331], [4.889, 10.33, 5.399], [3.07, 5.763, 2.127], [0.698, 3.225, 10.201], [4.591, 5.659, 8.416], [2.936, 9.878, 9.761], [9.359, 3.052, 0.431], [6.761, 3.12, 0.377], [6.844, 4.598, 7.602], [3.096, 3.402, 4.353], [9.121, 9.78, 0.402], [5.166, 0.42, 8.486], [1.795, 0.96, 4.16], [7.595, 5.381, 1.683], [5.159, 3.088, 8.961]], "Si": [[4.29, 9.026, 9.619], [1.755, 4.269, 10.802], [8.556, 1.214, 5.962], [5.461, 6.855, 4.024], [10.055, 9.796, 5.594], [6.848, 3.914, 1.78], [1.397, 10.497, 3.694], [8.896, 2.077, 3.21], [2.456, 2.246, 3.366], [8.851, 8.851, 8.02], [9.221, 10.938, 10.285], [10.626, 4.575, 4.044], [4.602, 5.57, 1.691], [3.965, 5.97, 9.91], [3.189, 1.851, 0.69], [1.482, 9.342, 9.217], [1.462, 5.854, 2.189], [3.796, 4.563, 5.294], [4.429, 1.644, 9.211], [8.485, 6.868, 10.324], [8.063, 2.474, 10.734], [5.288, 4.234, 7.846], [3.732, 9.337, 4.901], [7.842, 8.583, 3.607], [8.107, 4.403, 8.604], [10.206, 3.638, 6.859], [8.903, 6.258, 1.993]], "Zr": [[7.011, 9.55, 0.669], [5.955, 10.331, 7.097], [11.048, 2.023, 0.996], [1.023, 1.505, 8.919], [10.905, 8.793, 1.245], [3.107, 7.417, 7.1]]}}, "run_times": ["melt and quench on the learned potential PET-MAD-S 1.6, 4 runs (99 atoms): 9,309 to 10,165 s each on 4 vCPUs (AMD EPYC).", "r²SCAN+rVV10 relaxation in VASP, 6 runs (99 to 102 atoms): 240 to 443 s each on 16 vCPUs (AMD EPYC, Intel Xeon).", "r²SCAN response to a field in VASP, 4 runs (99 atoms): 1,255 to 1,680 s each on 16 vCPUs (AMD EPYC, Intel Xeon).", "r²SCAN response to a field in VASP (again, by damped steps, as the Born charges had missed their sum rule), 3 runs (99 atoms): 1,041 to 1,301 s each on 16 vCPUs (Intel Xeon).", "r²SCAN+rVV10 force constants in VASP, 4 runs (99 atoms): 259 to 692 s each on 16 vCPUs (AMD EPYC, Intel Xeon).", "r²SCAN+rVV10 elastic constants in VASP, 6 runs (99 to 102 atoms): 603 to 1,055 s each on 16 vCPUs (AMD EPYC, Intel Xeon).", "HSE06 levels in VASP, 4 runs (99 atoms): 132 to 212 s each on 16 vCPUs (AMD EPYC, Intel Xeon).", "r²SCAN optical spectrum in VASP, 4 runs (99 atoms): 430 to 635 s each on 16 vCPUs (Intel Xeon).", "melt and quench on the learned potential PET-MAD-S 1.6 (with VASP's single points, to correct its pressure), 2 runs (99 to 102 atoms): 5,628 to 7,734 s each on 4 vCPUs (AMD EPYC)."]}